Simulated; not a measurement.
{"formula": "YbAgO2", "space_group": "R-3m", "property": "infrared spectrum", "method": {"name": "r²SCAN, from the harmonic vibrations at Γ and the Born charges, with those charges from Berry phases, and with the electronic permittivity in HSE06", "program": "dft", "known_error": "In our tests of r²SCAN on 200 measured infrared and Raman lines of 41 crystals, half of the frequencies were within 1.6% and nine in ten within 7%, soft ones worst, but no intensity was compared with a measurement; none of those tests was on a magnet."}, "notes": ["In our tests HSE06's electronic permittivity was 5% below the measured one in MnO, and 7 to 25% below PBEsol+U's in four oxides.", "By symmetry, the optical modes are A1g + Eg, seen in Raman spectra alone; and 2A2u + 2Eu, seen in infrared spectra alone.", "Only a few kinds of bond are examined in naming a mode's motion, so it may also stretch others.", "The lines are at their harmonic, transverse frequencies. Stability away from Γ wasn't calculated. Intensities are areas, averaged over directions and for a mole of the formula as it's written. A relative one has the largest as 100, and is null where symmetry forbids the line. Brackets give the direction of the field that is absorbed. Only the main shares of the kinetic energy are given.", "The values leave out spin–orbit coupling.", "The remaining notes are on the crystal's structure and ground state.", "r²SCAN binds trivalent Yb too weakly, by about 0.6 eV for each Yb atom beyond its usual error, and divalent YbCl₂ by 0.4, in our tests against measurement. It also puts Yb's filled 4f levels too high, which narrows the gap of a compound of divalent Yb or closes it.", "Beside the open 4f shell of trivalent Ce, Eu or Yb, the gap in r²SCAN usually opens at the 4f levels, and was 4 to 8 times too narrow in our tests on five oxides.", "With spin–orbit coupling a gap in r²SCAN is usually too narrow, so it needn't be nearer the real one than the gap without.", "r²SCAN can choose the wrong magnetic order, or give one to a crystal that really has none."], "caution": "The crystal's structure or ground state is in some doubt; see the notes after the results.", "structure": {"cell": {"a": 3.435, "c": 18.54}, "sites": [["Ag", "3a", 0, 0, 0], ["Yb", "3b", 0, 0, 0.5], ["O", "6c", 0, 0, 0.1111]], "relaxed_in": "r²SCAN", "starting_structure": "a calculated one from the Materials Project"}, "values": {"infrared_active_lines": 4, "strongest_line_cm-1": 319, "its_intensity_km_per_mol": 1360, "total_intensity_km_per_mol": 2094, "highest_polar_longitudinal_frequency_cm-1": 635, "lines": [{"frequency_cm-1": 77, "symmetry": "Eu (⊥ c)", "relative_intensity": 0, "raman_active": false, "kinetic_energy": "Ag 65%, Yb 33%"}, {"frequency_cm-1": 198, "symmetry": "A2u (∥ c)", "relative_intensity": 3, "raman_active": false, "kinetic_energy": "Ag 53%, Yb 43%"}, {"frequency_cm-1": 319, "symmetry": "Eu (⊥ c)", "relative_intensity": 100, "raman_active": false, "kinetic_energy": "O 88%"}, {"frequency_cm-1": 371, "symmetry": "Eg", "relative_intensity": null, "raman_active": true, "kinetic_energy": "O 100%"}, {"frequency_cm-1": 516, "symmetry": "A2u (∥ c)", "relative_intensity": 51, "raman_active": false, "kinetic_energy": "O 86%", "motion": "stretches Ag–O"}, {"frequency_cm-1": 606, "symmetry": "A1g", "relative_intensity": null, "raman_active": true, "kinetic_energy": "O 100%", "motion": "stretches Ag–O"}]}, "ground_state": {"method": "r²SCAN", "program": "dft", "energy_above_hull_meV_per_atom": 0, "magnetic_order": "antiferromagnetic", "kind_of_order_is_decided_in_this_method": false}, "notes_on_the_results": {"notes": ["The Born charges, as means over directions and each element's atoms, are 0.79 for Ag, 3.68 for Yb and −2.24 for O. A line's dipole needn't follow from the mean Born charges, since their principal values run from 0.35 to 1.68 for Ag.", "The remaining notes are on the crystal's structure and ground state.", "The magnetic order is undecided, since the lowest states are too close to rank with confidence.", "The gap depends on the order: in r²SCAN and on the same k-points, another state, with a net moment of 1.0 μB per formula unit, has a gap that is 0.16 eV narrower."]}, "run_times": {"this_property": ["r²SCAN finite-difference Γ-point phonons with their ground state (8 atoms, 361 k-points, spin-polarised): 4.7 min on 16 vCPUs (AMD EPYC).", "r²SCAN single point with Berry-phase polarisation, 5 runs (8 atoms, 11×11×11 k-mesh, spin-polarised): 91 s to 4.5 min each on 16 vCPUs, summing to 18 min.", "HSE06 single point (8 atoms, 100 k-points, spin-polarised): 98 s on 16 vCPUs (AMD EPYC).", "HSE06 DFPT permittivity and Born charges with their ground state (8 atoms, 100 k-points, spin-polarised): 11 min on 32 vCPUs (Intel Xeon).", "Together these used 12 vCPU-hours."]}}